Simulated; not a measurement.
{"formula": "HfI3", "space_group": "P6_3/mcm", "property": "optical response and colour of a metal", "method": {"name": "r²SCAN+rVV10", "program": "dft", "known_error": "In our tests on 21 metals, its reflectance near 633 nm missed the measured one by 4 percentage points in the median, but by 19 to 28 in copper, TiN and AuAl₂, and in an earlier test by 38 in VN."}, "notes": ["The spectrum is that of independent particles, without local fields or spin–orbit coupling. The free electrons' damping isn't calculated, but taken as 0.1 eV. The transitions between bands are smeared by 0.1 eV, and their lifetimes, which would smooth peaks and dips, are left out.", "A reflectance is a flat surface's at normal incidence, and the colour is that of its mirror reflection in daylight. They and ε are means over polarisations. The film is free-standing and has that mean ε, and the sunlight is AM1.5G. The sphere is far smaller than the wavelength, and a value for a range is a mean over photon energy. The dip is the lowest clear local minimum from 390 to 750 nm, and its place is only rough.", "The lowest plasmon is taken as the first energy at which ε₁ rises through zero with an ε₂ under 2, or under 5 if that zero is sharp. The strongest peak of energy loss can lie far higher."], "caution": "Some of these results are doubtful; see the notes after them.", "values": {"unscreened_plasma_energy_of_free_electrons_eV": 2.37, "least_unscreened_plasma_energy_over_polarisations_eV": 0.93, "polarisation_of_plasmon_and_onset": "along c", "lowest_plasmon_eV": 1.65, "interband_onset_eV": 0.51, "width_of_clear_window_above_plasmon_eV": 1.78, "reflectance_percent": {"450 nm": 19, "550 nm": 16, "633 nm": 13, "650 nm": 12}, "permittivity_at_633_nm": {"ε1": 4.6, "ε2": 0.16}, "dip_in_reflectance": {"wavelength_nm": 690, "reflectance_percent": 12}, "interband_ε2": {"0.5 eV": 0.82, "0.75 eV": 0.86, "1 eV": 0.42, "1.25 eV": 0.25, "1.5 eV": 0.16, "2 eV": 0.08, "3 eV": 0.81, "5 eV": 3.1}, "colour_CIELAB": {"L*": 46, "a*": -2, "b*": -8, "C*": 8}, "sunlight_absorbed_by_an_opaque_piece_percent": 75, "daylight_through_a_10_nm_film_percent": 91, "width_of_hyperbolic_range_eV": 1.12, "absorption_of_a_small_sphere_in_water_um2_per_um3": {"400 to 700 nm": 1.3, "700 to 1350 nm": 11}, "mean_interband_ε2_from_800_to_2500_nm": 0.5}, "structure": {"cell": {"a": 7.306, "c": 6.419}, "sites": [["Hf", "2b", 0, 0, 0], ["I", "6g", 0.328, 0, 0.25]], "relaxed_in": "r²SCAN+rVV10", "starting_structure": "a calculated one from the Materials Project"}, "ground_state": {"method": "r²SCAN+rVV10", "program": "dft", "energy_above_hull_meV_per_atom": 0, "magnetic_order": "none"}, "notes_on_the_results": {"notes": ["The free electrons' plasma energy is 2.37 eV (0.9 across c and 3.9 along c). The plasmon is given for light polarised along c, where the crystal conducts best. With the transitions between bands, the lowest plasmon lies at 1.65 eV, where that polarisation's ε₁ rises through zero and ε₂, with the free electrons' part, is 0.51. By axis, the lowest plasmons are: none under 8 eV (a zero at 0.36 eV is too damped) across c and 1.65 eV along c.", "Up to 8 eV, the mean ε₂ of the transitions between bands has local peaks of 1.0 at 0.6 eV, 8.4 at 3.8 eV and 8.3 at 6.7 eV. For light polarised along c, the ε₂ of the transitions between bands first reaches 1 at 0.51 eV. It stays under 1 from the plasmon up to 3.42 eV, which is a clear window of 1.78 eV.", "At 633 nm, by axis, ε is 6.0 + 0.08i across c and 1.9 + 0.32i along c. Depending on the polarisation, it reflects 18% across c and 3% along c, a contrast of 15 points.", "Between 0.5 and 5 eV, a small sphere of it in water absorbs with its most prominent peak at 1.31 eV, where its cross-section for each volume is 48 μm² per μm³ and ε is −3.5 + 0.97i for the polarisation that absorbs most. The sphere's plasmon needs ε₁ near −3.5 and a small ε₂.", "From 0.45 eV to 1.57 eV the crystal is hyperbolic: ε₁ is negative for one polarisation and positive for another, and in both larger in size than ε₂. The loss matters least at 1.00 eV, where ε is 4.6 + 0.40i across c and −9.9 + 2.1i along c. Its lower end is set by the positive ε₁, and just beyond it ε is 1.7 + 1.7i across c. Its upper end is set by the negative ε₁, and just beyond it ε is −0.53 + 0.57i along c.", "Local fields would change ε most for light polarised perpendicular to its chains. Its free electrons move almost only along one direction. Such a metal often opens a gap by a Peierls distortion, which needs a larger cell or less symmetry than the relaxation allows."]}, "run_times": {"this_property": ["r²SCAN+rVV10 single point with independent-particle optics (8 atoms, 252 k-points, 89 empty bands): 69 min on 4 vCPUs (AMD EPYC)."]}}